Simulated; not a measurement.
{"subject": "A step of wet etching: the Si–N bond of Si(CH₂SiH₃)(OH)₂–NHSiH₃, attacked in water by HF₂⁻ with NH₄⁺, with 3 further water molecules", "context": "The cluster is a free molecule that stands for one site of SiCN, with no lattice to hold it. The etchant is met in buffered HF. Clusters and etchants are crossed systematically, so this needn't be a workable etch, and one step's rate isn't a film's etch rate.", "cluster_smiles": "O[Si:1](O)(C[SiH3])[NH:2][SiH3]", "etchant_smiles": "[F-:3].F.[NH4+]", "numbered_atoms": "1 is the centre, 2 leaves it, and 3 or an atom like it attacks. Protons on N, O, S and halogens are free to move, so the names are of the starting forms.", "total_charge": 0, "method": {"search": "A learned potential (OrbMol-v2), with a correction for the solvent that we fitted to DFT, searched at random for the complexes, intermediates and saddles, with protons passing directly or by way of the other molecules. It kept only paths on which the named etchant breaks the named bond, though a water may bind the centre too, and which leave the cluster's other bonds whole. So an attack by another of the molecules, on another bond or on a capping group may be faster. Most of that search ran on a quicker network that we taught to copy the potential, which then refined the lowest. All structures are closed shells, so no path by way of radicals, or of the solid's own electrons and holes, was searched.", "structures_and_vibrations": "B3LYP-D4 in PySCF, in a C-PCM continuum of water with SMD's radii (but at least 2 Å for metals), then converged the lowest candidates, followed each saddle downhill to both its ends by relaxations in short steps, and gave the vibrations, by differences of its forces. Its basis is def2-SVP on H to F, and def2-TZVP on heavier atoms without the main groups' f functions, with diffuse functions on N, chalcogens and halogens. Every structure, vibration and energy here is from DFT or beyond. ", "energies": "Final energies are single points by PySCF, in the def2-TZVPD basis with density fitting, in SMD's continuum of water at 25 °C, with SMD18's radii for Br and I and at least 2 Å for each metal. Elements past Kr have def2's scalar-relativistic core potentials, and there is no other relativity, no spin–orbit coupling and no counterpoise correction. The second continuum is C-PCM, with 1.2 times the van der Waals radii (1.32 Å for H, and at least 2.4 Å for metals) and no surface tensions. The values in a vacuum are on the same structures. There most ions with two or more negative charges don't bind their last electrons, which only the basis holds in. CCSD(T) is a composite estimate of its basis limit in a vacuum, with ωB97M-V's solvation energy added: Hartree–Fock in quadruple zeta, MP2's correlation extrapolated from triple and quadruple zeta (both by PySCF), and Psi4's DLPNO-CCSD(T) less its local MP2 in triple zeta, with its normal cut-offs, but for a tight one on pairs and looser ones on triples. The bases are jun-cc-pV(n+d)Z for H, B to F and Al to Cl, cc-pwCVnZ for the d block, and aug-cc-pwCVnZ less its highest diffuse shell for the heavier p block, with core potentials from Cu on. The d block's outer cores and the heavier p block's d shells are correlated, and other cores are frozen. On 14 small reactions of ours, the local approximation was 0.014 eV (0.6% of their mean size) from canonical CCSD(T) on average, and at most 0.04 eV (3%), and bound every complex a little too weakly.", "charges_and_bond_orders": "Charges, Wiberg's bond orders (both in intrinsic atomic orbitals) and frontier levels are ωB97M-V's in SMD. Atoms are numbered by their lines in that point's own structure, and angles are in degrees.", "free_energies": "A free energy adds to each method's energy the zero-point and thermal terms of a rigid rotor and harmonic oscillator, with Grimme's free-rotor entropy for soft modes, at 1 mol/L. Each state is the lowest arrangement that was found for it, with no symmetry number or entropy of conformers, so values are for one bond. Changes of conformer and of hydrogen bonds, the moves of protons away from an intermediate's centre or within the reactants' and products' complexes, and a metal's uptake of water are all taken to be fast.", "barriers_and_rates": "The barrier is the largest rise in free energy along the path, from the separate reactants, their complex, or any intermediate that is reached before that rise's top. B3LYP-D4, with estimated thermal terms, judges which minima off the path are so reached. But where such a minimum seemed deep enough to raise the barrier, and its way in lay within about 30 kJ/mol of that top, ωB97M-V at 25 °C settles it for all methods. Every method's barrier is along the path that is lowest by ωB97M-V, which needn't be its own lowest. Rates are Eyring's, with no tunnelling or recrossing. The continuum is that of pure water at 25 °C at every temperature, which is a rough stand-in for a hot or concentrated bath, and its own entropy is counted in the energy. Bringing molecules together costs a gas's entropy here, so a barrier from the separate reactants probably grows too fast with temperature, by roughly 15 kJ/mol in 100 K, and these rates give no reliable activation energy."}, "known_errors": "These calculations missed their check against measurements, in every method. On 31 measured rates of molecules in water, ωB97M-V's barriers are 13 kJ/mol (17%) off on average, which is over a hundredfold in rate. It orders 49 of 53 clearly different pairs of molecules' rates rightly, but its differences are about as far off as the measured ones are large. Against 19 etch rates of Si, Ge and their compounds, each taken as one site's barrier, it's 27 kJ/mol (30%) off, and orders only 16 of 21 clear pairs rightly, so it doesn't predict selectivities. Its 22 activation energies are 30 kJ/mol (51%) too low on average. No molecule tested an oxidation, fluoride's attack on Si, or any bond of Si or Ge but Si–O, and nothing tested HfO₂, ZrO₂, a low-k film or any III–V compound but AlN. For Si–N bonds, ωB97M-V's barriers are 38 kJ/mol (40%) too low on average against six etch rates of silicon nitride, and they wrongly make it faster than silica in dilute HF. In our own tests, three new searches in place of the one, with an earlier and less thorough way of following them up, moved 102 barriers by 4 kJ/mol (6%) on average, 13 of them by over 10, and by at most 26. Converging and vibrating the structures again in a triple-zeta basis on every atom moved 21 smaller cases' barriers by 1.2 kJ/mol (1.4%) on average, and by at most 4. The forces leave out the grid's response. Adding it, on a finer grid, moved 34 structures' free energies by 0.3 kJ/mol on average (0.4% of a typical barrier), and by at most 3.", "separate_reactants": {"about": "The zero of every level is the cluster alone at 1 mol/L, and the etchant together with its waters at 1 mol/L, each in the continuum. That leaves out the coming together of HF₂⁻ and NH₄⁺ from a dilute bath, whose free energy is +11 kJ/mol by ωB97M-V at 1 mol/L, from three waters round each.", "cluster": {"centre": "Si2", "centre's_charge": 1.8, "centre's_neighbours": [{"atoms": "Si2–N6", "group": "NH(Si), which leaves", "length_ang": 1.714, "bond_order": 0.77, "charge": -1.21, "hydrogen_bonds_accepted": 0}, {"atoms": "Si2–O1", "group": "OH", "length_ang": 1.656, "bond_order": 0.73, "charge": -0.91, "hydrogen_bonds_accepted": 0, "angle_from_the_leaving_atom": 102}, {"atoms": "Si2–O3", "group": "OH", "length_ang": 1.655, "bond_order": 0.76, "charge": -0.91, "hydrogen_bonds_accepted": 0, "angle_from_the_leaving_atom": 111}, {"atoms": "Si2–C4", "group": "CH₂(Si)", "length_ang": 1.851, "bond_order": 0.77, "charge": -1.14, "angle_from_the_leaving_atom": 115}], "highest_filled_eV": -9.756, "lowest_empty_eV": 0.785}, "etchant_with_its_waters": {"molecules": "HF₂⁻ + NH₄⁺ + 3 H₂O", "highest_filled_eV": -11.541}}, "mechanism": "associative: the centre takes a new group, and the bond breaks afterwards", "lowest_path_found": [{"point": "the reactants' complex", "molecules": "Si₃CH₁₁NO₂ + HF₂⁻ + NH₄⁺ + 3 H₂O", "free_energy_at_25_C_kJ_per_mol": {"ωB97M-V": 14.6, "PBE0-D3(BJ)": 7.3, "r²SCAN-D4": 7.8, "LC-ωPBE-D3(BJ)": 13.6, "ωB97M-V in C-PCM": 13.5}, "energy_without_thermal_terms_by_ωB97M-V_kJ_per_mol": -46.1, "centre": "Si2", "centre's_charge": 1.78, "centre's_neighbours": [{"atoms": "Si2–N6", "group": "NH(Si), which leaves", "length_ang": 1.714, "bond_order": 0.78, "charge": -1.2, "hydrogen_bonds_accepted": 0}, {"atoms": "Si2–O1", "group": "OH", "length_ang": 1.653, "bond_order": 0.75, "charge": -0.91, "hydrogen_bonds_accepted": 1, "angle_from_the_leaving_atom": 108}, {"atoms": "Si2–O3", "group": "OH", "length_ang": 1.653, "bond_order": 0.73, "charge": -0.9, "hydrogen_bonds_accepted": 1, "angle_from_the_leaving_atom": 103}, {"atoms": "Si2–C4", "group": "CH₂(Si)", "length_ang": 1.857, "bond_order": 0.77, "charge": -1.13, "angle_from_the_leaving_atom": 115}]}, {"point": "saddle 1", "what": "Between the two ends of its descents, Si2–F8 forms.", "unstable_mode_per_cm": "143i", "that_mode_mostly_changes": ["Si2–F8"], "free_energy_at_25_C_kJ_per_mol": {"ωB97M-V": 57.6, "PBE0-D3(BJ)": 62.3, "r²SCAN-D4": 51.7, "LC-ωPBE-D3(BJ)": 60.5, "ωB97M-V in C-PCM": 68.5}, "energy_without_thermal_terms_by_ωB97M-V_kJ_per_mol": -22.3, "centre": "Si2", "centre's_charge": 1.77, "centre's_neighbours": [{"atoms": "Si2–N6", "group": "NH₂(Si), which leaves", "length_ang": 1.888, "bond_order": 0.51, "charge": -0.95, "hydrogen_bonds_accepted": 0}, {"atoms": "Si2–O1", "group": "OH", "length_ang": 1.621, "bond_order": 0.81, "charge": -0.92, "hydrogen_bonds_accepted": 0, "angle_from_the_leaving_atom": 100}, {"atoms": "Si2–O3", "group": "OH", "length_ang": 1.645, "bond_order": 0.77, "charge": -0.89, "hydrogen_bonds_accepted": 0, "angle_from_the_leaving_atom": 92}, {"atoms": "Si2–C4", "group": "CH₂(Si)", "length_ang": 1.842, "bond_order": 0.81, "charge": -1.12, "angle_from_the_leaving_atom": 104}, {"atoms": "Si2–F8", "group": "F", "length_ang": 2.444, "bond_order": 0.14, "charge": -0.7, "hydrogen_bonds_accepted": 2, "angle_from_the_leaving_atom": 166}]}, {"point": "intermediate 1", "what": "an adduct", "molecules": "Si₃CH₁₂NO₂F + F⁻ + NH₄⁺ + 3 H₂O", "free_energy_at_25_C_kJ_per_mol": {"ωB97M-V": 7.1, "PBE0-D3(BJ)": 10.5, "r²SCAN-D4": 4.8, "LC-ωPBE-D3(BJ)": 9.8, "ωB97M-V in C-PCM": 16.3}, "energy_without_thermal_terms_by_ωB97M-V_kJ_per_mol": -73.2, "centre": "Si2", "centre's_charge": 1.8, "centre's_neighbours": [{"atoms": "Si2–N6", "group": "NH₂(Si), which leaves", "length_ang": 2.103, "bond_order": 0.35, "charge": -0.95, "hydrogen_bonds_accepted": 0}, {"atoms": "Si2–O1", "group": "OH", "length_ang": 1.664, "bond_order": 0.73, "charge": -0.89, "hydrogen_bonds_accepted": 1, "angle_from_the_leaving_atom": 88}, {"atoms": "Si2–O3", "group": "OH", "length_ang": 1.685, "bond_order": 0.69, "charge": -0.86, "hydrogen_bonds_accepted": 1, "angle_from_the_leaving_atom": 84}, {"atoms": "Si2–C4", "group": "CH₂(Si)", "length_ang": 1.872, "bond_order": 0.76, "charge": -1.11, "angle_from_the_leaving_atom": 90}, {"atoms": "Si2–F8", "group": "F", "length_ang": 1.705, "bond_order": 0.51, "charge": -0.65, "hydrogen_bonds_accepted": 0, "angle_from_the_leaving_atom": 176}]}, {"point": "saddle 2", "what": "Between the two ends of its descents, Si2–N6 breaks.", "unstable_mode_per_cm": "141i", "that_mode_mostly_changes": ["Si2–N6"], "free_energy_at_25_C_kJ_per_mol": {"ωB97M-V": 10.0, "PBE0-D3(BJ)": 15.4, "r²SCAN-D4": 5.8, "LC-ωPBE-D3(BJ)": 18.1, "ωB97M-V in C-PCM": 12.9}, "energy_without_thermal_terms_by_ωB97M-V_kJ_per_mol": -71.5, "centre": "Si2", "centre's_charge": 1.83, "centre's_neighbours": [{"atoms": "Si2–N6", "group": "NH₂(Si), which leaves", "length_ang": 2.486, "bond_order": 0.19, "charge": -0.98, "hydrogen_bonds_accepted": 0}, {"atoms": "Si2–O1", "group": "OH", "length_ang": 1.639, "bond_order": 0.77, "charge": -0.91, "hydrogen_bonds_accepted": 1, "angle_from_the_leaving_atom": 83}, {"atoms": "Si2–O3", "group": "OH", "length_ang": 1.666, "bond_order": 0.71, "charge": -0.87, "hydrogen_bonds_accepted": 1, "angle_from_the_leaving_atom": 80}, {"atoms": "Si2–C4", "group": "CH₂(Si)", "length_ang": 1.857, "bond_order": 0.78, "charge": -1.12, "angle_from_the_leaving_atom": 84}, {"atoms": "Si2–F8", "group": "F", "length_ang": 1.667, "bond_order": 0.55, "charge": -0.62, "hydrogen_bonds_accepted": 0, "angle_from_the_leaving_atom": 177}]}, {"point": "the products' complex", "molecules": "Si₂CH₇O₂F + SiH₅N + F⁻ + NH₄⁺ + 3 H₂O", "free_energy_at_25_C_kJ_per_mol": {"ωB97M-V": -22.1, "PBE0-D3(BJ)": -29.2, "r²SCAN-D4": -33.0, "LC-ωPBE-D3(BJ)": -19.7, "ωB97M-V in C-PCM": -22.7}, "energy_without_thermal_terms_by_ωB97M-V_kJ_per_mol": -88.1, "centre": "Si2", "centre's_charge": 1.88, "centre's_neighbours": [{"atoms": "Si2–N6", "group": "NH₂(Si), which leaves", "length_ang": 4.118, "bond_order": 0, "charge": -1.01, "hydrogen_bonds_accepted": 1}, {"atoms": "Si2–O1", "group": "OH", "length_ang": 1.626, "bond_order": 0.79, "charge": -0.93, "hydrogen_bonds_accepted": 1}, {"atoms": "Si2–O3", "group": "OH", "length_ang": 1.633, "bond_order": 0.77, "charge": -0.93, "hydrogen_bonds_accepted": 1}, {"atoms": "Si2–C4", "group": "CH₂(Si)", "length_ang": 1.838, "bond_order": 0.8, "charge": -1.14}, {"atoms": "Si2–F9", "group": "F", "length_ang": 1.63, "bond_order": 0.61, "charge": -0.59, "hydrogen_bonds_accepted": 0}]}], "barrier": {"at_25_C_kJ_per_mol": {"ωB97M-V": 57.6, "PBE0-D3(BJ)": 62.3, "r²SCAN-D4": 51.7, "LC-ωPBE-D3(BJ)": 60.5, "ωB97M-V in C-PCM": 68.5}, "range_over_the_methods_kJ_per_mol": 16.8, "that_range_as_percent_of_ωB97M-V's_barrier": 29, "by_ωB97M-V_it_runs": "from the separate reactants to saddle 1", "its_parts_by_ωB97M-V_kJ_per_mol": {"energy_in_a_vacuum": 0.4, "the_continuum": -22.7, "zero_point_energy": 21.2, "thermal_enthalpy": -3.5, "minus_T_times_entropy": 62.2}, "the_same_rise_by_the_structures'_B3LYP-D4_kJ_per_mol": 60.1}, "rates": [{"celsius": 25, "barrier_by_ωB97M-V_kJ_per_mol": 57.6, "log10_of_the_rate_per_second_with_1_mol_per_L_of_etchant_with_its_parts_together": {"ωB97M-V": 2.7, "PBE0-D3(BJ)": 1.9, "r²SCAN-D4": 3.7, "LC-ωPBE-D3(BJ)": 2.2, "ωB97M-V in C-PCM": 0.8}}, {"celsius": 80, "barrier_by_ωB97M-V_kJ_per_mol": 69.3, "log10_of_the_rate_per_second_with_1_mol_per_L_of_etchant_with_its_parts_together": {"ωB97M-V": 2.6, "PBE0-D3(BJ)": 1.9, "r²SCAN-D4": 3.5, "LC-ωPBE-D3(BJ)": 2.2, "ωB97M-V in C-PCM": 1.0}}], "net_reaction": {"about": "That bond's reaction with the neutral reagent, between separate molecules in the continuum with no explicit water, each at 1 mol/L but for water, which is pure. Against eight measured equilibria, ωB97M-V's net reactions are 28 kJ/mol (109%) too favourable for the four in which HF replaces a borate's OH, and 6 (47%) off on average for the rest. Against the NBS tables (Wagman et al., J. Phys. Chem. Ref. Data 11, Suppl. 2, 1982), ωB97M-V in SMD hydrates a lone HF 14 kJ/mol (43%) too weakly, and a water 4 kJ/mol (16%) too strongly, which by itself makes the side with HF too high.", "smiles": "F + O[Si](O)(C[SiH3])N[SiH3] >> N[SiH3] + O[Si](O)(F)C[SiH3]", "free_energy_at_25_C_kJ_per_mol": {"ωB97M-V": -76.6, "PBE0-D3(BJ)": -71.6, "r²SCAN-D4": -81.1, "LC-ωPBE-D3(BJ)": -70.3, "CCSD(T)": -75.4, "ωB97M-V in C-PCM": -78.3}, "energy_without_thermal_terms_by_ωB97M-V_kJ_per_mol": -68.1}, "other_saddles_or_held_points": {"about": "These are the structures' own B3LYP-D4 energies, with no thermal terms, above the reactants' complex. None is on the paths above.", "list": [{"between": ["intermediate 1", "an adduct"], "is_a_saddle": true, "energy_kJ_per_mol": 43.2, "changing_bonds_ang": ["O–H 1.32", "F–H 1.17", "O–H 1.18", "O–H 1.11"]}, {"between": ["the reactants' complex", "an adduct"], "is_a_saddle": true, "energy_kJ_per_mol": 50.1, "changing_bonds_ang": ["Si–F 2.22"]}, {"between": ["intermediate 1", "an adduct"], "is_a_saddle": true, "energy_kJ_per_mol": 67.9, "changing_bonds_ang": ["N–H 1.40", "F–H 1.32", "O–H 1.08", "O–H 1.15"]}, {"between": ["the reactants' complex", "an adduct"], "is_a_saddle": true, "energy_kJ_per_mol": 74.2, "changing_bonds_ang": ["Si–F 2.38"]}]}, "starts_in_the_search": 10275, "series": ["Si(OH)₂R–NHSiH₃, in which what changes is the group R on the centre", "Si(CH₂SiH₃)(OH)₂–NHSiH₃ with each etchant"], "structures_ang": {"the separate cluster": ["O 1.724 0.617 -0.516", "Si 0.727 -0.699 -0.399", "O 1.477 -2.098 -0.866", "C -0.741 -0.536 -1.515", "Si -1.819 0.973 -1.259", "N 0.370 -0.731 1.277", "Si 0.544 0.531 2.450", "H 1.904 0.996 -1.389", "H 2.237 -2.396 -0.343", "H -1.373 -1.432 -1.381", "H -0.397 -0.545 -2.565", "H -2.964 0.970 -2.208", "H -1.047 2.224 -1.479", "H -2.369 1.009 0.122", "H -0.027 -1.601 1.632", "H 0.018 1.818 1.931", "H -0.223 0.139 3.658", "H 1.958 0.762 2.850"], "the reactants' complex": ["O -0.173 -1.064 -1.314", "Si -1.038 -0.087 -0.300", "O -0.255 0.134 1.138", "C -1.319 1.550 -1.132", "Si -2.302 2.819 -0.170", "N -2.461 -0.924 0.161", "Si -3.193 -1.051 1.724", "F 3.610 0.598 -2.375", "F 3.650 0.051 -0.139", "N 2.067 -2.176 0.084", "O 0.757 -1.941 2.629", "O 1.928 1.651 1.095", "O 1.150 0.059 -3.349", "H 0.304 -0.635 -2.079", "H 0.543 0.736 1.154", "H -1.836 1.371 -2.092", "H -0.336 1.991 -1.380", "H -2.449 4.078 -0.949", "H -3.666 2.316 0.139", "H -1.634 3.154 1.114", "H -2.953 -1.413 -0.589", "H -3.197 0.262 2.415", "H -4.591 -1.517 1.542", "H -2.497 -2.017 2.618", "H 3.641 0.349 -1.341", "H 1.715 -2.271 1.059", "H 1.257 -1.935 -0.522", "H 2.755 -1.392 0.033", "H 2.500 -3.051 -0.226", "H 0.285 -1.197 2.184", "H 0.066 -2.593 2.822", "H 2.618 1.080 0.675", "H 2.270 1.863 1.976", "H 0.735 0.904 -3.581", "H 2.048 0.296 -3.024"], "saddle 1": ["O 0.295 -0.622 -0.237", "Si -0.691 0.422 0.516", "O -1.056 1.879 -0.154", "C -0.658 0.244 2.350", "Si -0.020 -1.395 3.001", "N -2.361 -0.310 0.025", "Si -3.864 0.681 0.273", "F 1.356 1.742 0.718", "F 0.746 -0.260 -2.717", "N 3.220 -0.091 0.548", "O 3.182 -1.085 -2.135", "O 1.810 2.139 -1.931", "O -1.884 -0.511 -2.773", "H 2.465 0.656 0.642", "H -0.318 2.503 -0.038", "H -0.033 1.046 2.774", "H -1.679 0.391 2.741", "H 1.420 -1.573 2.684", "H -0.774 -2.529 2.404", "H -0.180 -1.460 4.477", "H -2.265 -0.503 -1.006", "H -3.721 1.399 1.554", "H -3.969 1.595 -0.877", "H -4.994 -0.269 0.316", "H 0.487 -0.507 -1.215", "H 3.033 -0.846 1.215", "H 4.141 0.308 0.751", "H -2.467 -1.239 0.455", "H 3.217 -0.483 -0.421", "H 3.215 -2.051 -2.198", "H 2.270 -0.835 -2.434", "H 1.682 2.046 -0.960", "H 1.416 1.317 -2.297", "H -2.123 -1.353 -3.189", "H -0.898 -0.446 -2.862"], "intermediate 1": ["O 1.283 0.349 -0.129", "Si 0.073 1.162 0.675", "O -1.258 1.708 -0.201", "C 0.088 1.211 2.546", "Si 1.609 0.426 3.301", "N -1.008 -0.640 0.745", "Si -2.784 -0.539 0.937", "F 0.897 2.645 0.502", "F 0.678 -1.983 -1.092", "N 0.381 -0.584 -3.331", "O 2.257 1.440 -2.444", "O 1.156 -3.459 1.030", "O -2.003 0.830 -2.729", "H 1.130 0.132 -3.255", "H -1.227 2.658 -0.392", "H 0.071 2.264 2.872", "H -0.791 0.720 2.992", "H 2.855 1.073 2.813", "H 1.682 -1.021 2.962", "H 1.588 0.536 4.785", "H -0.756 -1.184 -0.098", "H -3.388 -0.317 -0.390", "H -3.264 -1.826 1.495", "H -3.105 0.550 1.880", "H 1.116 -0.578 -0.449", "H 0.497 -1.256 -2.526", "H 0.440 -1.070 -4.229", "H -0.604 -1.194 1.509", "H -0.542 -0.109 -3.231", "H 3.210 1.277 -2.510", "H 2.001 1.121 -1.544", "H 1.305 -2.807 1.731", "H 0.982 -2.914 0.219", "H -1.776 1.104 -1.810", "H -2.794 0.278 -2.633"], "saddle 2": ["O 0.233 1.302 -0.220", "Si -0.165 0.981 1.338", "O -1.441 -0.068 1.558", "C 1.116 1.136 2.674", "Si 2.739 1.898 2.127", "N 0.969 -1.184 0.878", "Si 0.289 -2.568 1.714", "F -0.990 2.404 1.606", "F 1.014 -0.442 -1.926", "N -1.977 1.415 -2.070", "O -2.660 -1.034 -0.828", "O -0.092 0.614 -4.042", "O -0.707 -2.385 -2.218", "H -1.301 1.752 -1.363", "H -2.222 0.332 1.973", "H 0.699 1.786 3.463", "H 1.335 0.164 3.141", "H 3.414 1.037 1.120", "H 3.660 2.058 3.283", "H 2.522 3.237 1.522", "H 0.949 -1.259 -0.146", "H 0.086 -2.219 3.139", "H -0.987 -2.942 1.071", "H 1.202 -3.743 1.662", "H 0.588 0.605 -0.846", "H -2.705 2.112 -2.248", "H -2.386 0.526 -1.696", "H 1.949 -1.016 1.121", "H -1.435 1.208 -2.938", "H -1.993 -1.598 -1.290", "H -2.237 -0.798 0.023", "H 0.458 1.333 -4.387", "H 0.424 0.226 -3.283", "H -0.350 -3.180 -1.795", "H -0.001 -1.690 -2.115"], "the products' complex": ["O 0.040 1.551 -1.143", "Si 1.513 1.699 -0.468", "O 1.698 0.823 0.897", "C 2.815 1.259 -1.688", "Si 2.807 -0.481 -2.395", "N -1.009 -1.340 -1.635", "Si -2.721 -1.608 -1.483", "F -1.913 0.986 2.620", "F 1.688 3.259 -0.030", "N 0.409 -1.780 0.856", "O 0.530 1.555 3.119", "O -2.127 2.003 0.278", "O -1.698 -1.581 2.708", "H -0.791 1.715 -0.600", "H 1.267 1.136 1.756", "H 2.752 1.964 -2.536", "H 3.795 1.423 -1.206", "H 4.030 -0.711 -3.205", "H 1.624 -0.689 -3.268", "H 2.768 -1.497 -1.311", "H -0.542 -1.847 -2.389", "H -2.946 -3.071 -1.398", "H -3.537 -1.076 -2.609", "H -3.176 -0.950 -0.235", "H 0.599 2.508 3.282", "H 0.993 -2.619 0.916", "H -0.312 -1.780 1.616", "H -0.704 -0.361 -1.666", "H -0.085 -1.744 -0.074", "H -0.446 1.376 2.960", "H 0.998 -0.931 0.939", "H -2.921 1.632 -0.135", "H -2.077 1.583 1.189", "H -1.814 -0.586 2.713", "H -1.505 -1.822 3.626"]}, "run_times": ["search by a learned potential (OrbMol-v2) plus a model of solvation (35 atoms): 1,075 s on 32 vCPUs (AMD EPYC).", "convergence of saddles, with the descents to their ends, by B3LYP-D4 in C-PCM water, in PySCF, 6 runs (35 atoms): 825 to 2,882 s each on 16 vCPUs (AMD EPYC, Intel Xeon).", "relaxation of the lowest candidates by B3LYP-D4 in C-PCM water, in PySCF, 4 runs (35 atoms): 60 to 688 s each on 16 vCPUs (AMD EPYC, Intel Xeon).", "vibrations by B3LYP-D4 in C-PCM water, in PySCF, 5 runs (35 atoms): 775 to 1,272 s each on 32 vCPUs (AMD EPYC).", "def2-TZVPD single points in PySCF, in four functionals in SMD water, and in ωB97M-V also in C-PCM and a vacuum, 8 runs (35 atoms): 720 to 1,049 s each on 8 vCPUs (AMD EPYC).", "search by a learned potential (OrbMol-v2) plus a model of solvation, 3 runs (13 to 18 atoms): 39 to 483 s each on 16 vCPUs (AMD EPYC).", "relaxation of the lowest candidates by B3LYP-D4 in C-PCM water, in PySCF (18 atoms): 223 s on 8 vCPUs (AMD EPYC).", "vibrations by B3LYP-D4 in C-PCM water, in PySCF, 2 runs (17 to 18 atoms): 161 to 230 s each on 16 vCPUs (AMD EPYC, Intel Xeon).", "relaxation of the lowest candidates by B3LYP-D4 in C-PCM water, in PySCF, 4 runs (2 to 17 atoms): 12 to 165 s each on 4 vCPUs (AMD EPYC).", "search by a learned potential (OrbMol-v2) plus a model of solvation, 2 runs (2 to 7 atoms): 11 to 22 s each on 4 vCPUs (AMD EPYC).", "vibrations by B3LYP-D4 in C-PCM water, in PySCF, 3 runs (2 to 13 atoms): 7 to 311 s each on 4 vCPUs (AMD EPYC).", "def2-TZVPD single points in PySCF, in four functionals in SMD water, and in ωB97M-V also in C-PCM and a vacuum, 5 runs (2 to 18 atoms): 11 to 272 s each on 4 vCPUs (AMD EPYC, Intel Xeon)."]}